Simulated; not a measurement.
{"capacitor": "A film of wurtzite Ga₀.₆₇Sc₀.₃₃N (0001), 8 cation planes thick, at the polar bulk's lattice, between Mo(110) electrodes", "model": "It's a periodic stack at 0 K, which starts as one domain with abrupt, coherent interfaces, though the search may move their outermost anions. One slab of the electrode joins the film's top to the next image's bottom, which shorts the capacitor. The cell's area is 85.2 Å², each plane has 9 of the film's cations, and the electrodes are strained onto it. The alloy is one ordered arrangement, with the same composition in every layer, and its rarer cations in zigzag chains of neighbours across the film, so its gap can differ from a random alloy's. Unless a change is named, the film starts stoichiometric, in whole bilayers. Polarisation is counted from the flat, layered form's, so it points to the metal-polar face.", "method": "Plane-wave PAW DFT in VASP 6.6.1 at 520 eV, with 2 irreducible k-points, Gaussian smearing of 0.15 eV and no spin. For each face the learned potential PET-MAD proposed structures, from a basin-hopping search of the registry and the outermost atoms' places, at one orientation of the electrode. Where it found several low ones, they were ranked by three DFT steps each, in a film of 6 cation planes whose middle was held as in the bulk. The whole stack's atoms and its third cell vector were then relaxed in r²SCAN+rVV10, with PET-MAD proposing the steps. Every other method is a single point on that structure. A barrier is the distance from the Fermi level to the film's band edge, extrapolated to its outermost cations along the straight line of the electrostatic potential at its middle's atoms, whose slope is the field. In a polar (001) fluorite that line is fitted with a tail from each face, which falls to 31% a plane, so its field is the one that the middle would have without the faces' distortions. r²SCAN+rVV10's edges are those of a crystal that repeats the film's middle, on a Γ-centred mesh and without spin–orbit coupling. Each other method's edges are those, moved by its difference from r²SCAN+rVV10 in the bulk. r²SCAN+rVV10, PBEsol, LDA and RPBE, whose gaps are too small, are each self-consistent in the whole stack. The values with HSE06's edges keep r²SCAN+rVV10's potential and Fermi level in the stack. The polarisation is the Berry phase of the crystal that repeats the middle, and the displacement field adds the electrons' response to the film's field, by PBEsol's optical permittivity. A layer's offset is null where it lacks a fifth or more of the bulk's anions. A contact is a pair within 1.2 times the sum of its covalent radii, and isn't a bond where anions lie between two metals.", "known_errors": "These ideal interfaces miss our marks against measured ones, which are rough, oxidised and full of defects. Our 52 barriers with HSE06's edges are a mean of 0.6 eV (28%) off, counting three that we couldn't calculate as wholly wrong, and their changes between electrodes 0.47 eV (94%), with 71% of signs right. In GaN the Fermi level always came out too near the valence band, by up to 1.2 eV. In our own tests, HSE06 in the whole stack differed from its edges alone by a mean of 0.15 eV, and by up to 0.7 (25%). An electrode twice as thick moved two stacks' barriers by up to 0.07 eV (3%), and Quantum ESPRESSO matched VASP's PBEsol barriers to a mean of 0.01 eV (under 1%). The barriers' changes on switching also miss our mark. Eight are a mean of 0.7 eV (130%) from measured ones, which is worse than guessing no change. SrRuO₃'s screening length on BaTiO₃ is 2.1 and 3.4 times two measured ones. An electrode twice as thick moved two stacks' changes by 0.05 eV (14 and 10%). Faces of nearly the same energy can have very different barriers, and the search can miss a lower one. Between HfO₂, Hf₀.₅Zr₀.₅O₂ and ZrO₂ on one electrode, beyond the usual shift between those films, 30% of the barriers differed by over 0.25 eV (14% of their mean), and the worst by 2.5 eV, which can reverse the change on switching. So such a difference may come from the face that was found, and not from the film or electrode.", "doubts": ["The electrode is strained by up to 5.2%.", "Some of these results are doubtful; see the notes after them."], "the_film's_bulk": {"lattice": "stress-free", "atoms_in_its_cell": 12, "that_cell's_r²SCAN+rVV10_edges_A": [5.725, 5.725, 5.174], "angles_deg": [90.0, 90.0, 120.0], "gaps_eV": {"r²SCAN+rVV10": 3.49, "PBEsol": 3.05, "LDA": 3.09, "RPBE": 3.19, "HSE06": 4.32}, "the_polar_phase's_r²SCAN+rVV10_polarisation_across_the_film_uC_per_cm2": 114.9, "its_PBEsol_optical_permittivity": 6.32}, "the_electrodes": {"crystal": "bcc Mo", "face": "Mo(110)", "r²SCAN+rVV10_bulk_a_b_c_A": [3.14, 3.14, 3.14], "principal_strains_to_fit_the_film_percent": [5.2, -3.3], "atomic_planes": 5, "atoms_in_its_first_plane": {"Mo": 12}}, "on_switching": {"about": "The downward state is the upward one inverted. Each polarity has its own lowest interfaces, so these include any change in their bonding or registry, which a real electrode may not follow. The effective screening length is ε₀ times the barrier's change over the displacement field's, and is negative where that bonding outweighs the imperfect screening.", "either_electrode": {"electron_barrier_with_the_polarisation_pointing_away_less_towards_it_eV": {"the_methods_agree_in_sign": "yes", "PBEsol_on_a_finer_k-mesh": -0.09}}}, "polarised_upwards": {"outcome": "It stays polar, with 101% of the bulk's polarisation across its middle.", "between_the_outermost_cation_planes_A": 18.08, "barriers_at_the_bottom_and_top_eV": {"HSE06's edges on r²SCAN+rVV10's line-up": {"for_electrons": [1.63, 1.76], "for_holes": [2.67, 2.54]}, "r²SCAN+rVV10": {"for_electrons": [1.3, 1.43], "for_holes": [2.16, 2.03]}, "PBEsol": {"for_electrons": [1.08, 1.18], "for_holes": [1.95, 1.85]}, "LDA": {"for_electrons": [1.14, 1.23], "for_holes": [1.94, 1.84]}, "RPBE": {"for_electrons": [1.18, 1.28], "for_holes": [1.99, 1.89]}, "PBEsol_on_a_finer_k-mesh": {"for_electrons": [1.09, 1.18], "for_holes": [1.94, 1.85]}}, "r²SCAN+rVV10_in_the_middle": {"upward_polarisation_of_its_structure_at_no_field_uC_per_cm2": 116.5, "upward_displacement_field_uC_per_cm2": 116.9, "strain_across_the_film_percent": 0.3}, "r²SCAN+rVV10_cation_planes_from_the_bottom": {"height_A": [0.0, 2.58, 5.16, 7.75, 10.35, 12.95, 15.54, 18.08], "cations'_offset_above_their_layer's_anions_A": [0.89, 0.58, 0.58, 0.59, 0.6, 0.6, 0.58, 0.12], "that_offset_in_the_bulk_A": [0.58, 0.58, 0.58, 0.58, 0.58, 0.58, 0.58, 0.58], "states_at_the_Fermi_level_per_eV_and_cation": [0.074, 0.0072, 0.0009, 0.00018, 0.00047, 0.0037, 0.023, 0.069], "cations'_mean_Bader_charge_e": [1.4, 1.69, 1.7, 1.7, 1.7, 1.69, 1.55, 1.14]}, "r²SCAN+rVV10_interfaces": {"bottom": {"outermost_cations_to_the_electrode's_first_plane_A": 2.52, "that_plane's_buckling_A": 0.37, "outermost_non-metals'_heights_beyond_those_cations_A": {"N": [0.05, 0.34, 0.47, 0.64, 0.73, 0.92, 1.11, 1.2, 2.53]}, "contacts_from_the_film_to_the_electrode": [{"pair": "N–Mo", "per_nm2": 24.7, "shortest_and_mean_A": [2.02, 2.2]}, {"pair": "Ga–Mo", "per_nm2": 16.4, "shortest_and_mean_A": [2.65, 2.96]}, {"pair": "Sc–Mo", "per_nm2": 15.3, "shortest_and_mean_A": [2.76, 3.33]}], "this_face_has_reacted": "The electrode took 3 of the film's N in each cell, against 9 of its cations in a plane.", "Bader_charge_of_the_electrode's_nearer_half_e_per_nm2": 5.52, "outermost_non-metals'_mean_Bader_charges_e": {"N": -1.54}, "search": "PET-MAD relaxed 192 structures, and DFT tried 4. In J/m² over the chosen one they had 0.05, 0.00, 0.04, 0.06 in r²SCAN+rVV10, roughly, and -0.04, 0.00, 0.01, 0.03 on PET-MAD."}, "top": {"outermost_cations_to_the_electrode's_first_plane_A": 2.64, "that_plane's_buckling_A": 0.36, "outermost_non-metals'_heights_beyond_those_cations_A": {"N": [-0.67, -0.64, -0.61, -0.6, -0.56, -0.53, -0.51, 1.5, 1.54]}, "contacts_from_the_film_to_the_electrode": [{"pair": "N–Mo", "per_nm2": 7.0, "shortest_and_mean_A": [1.98, 2.04]}, {"pair": "Ga–Mo", "per_nm2": 17.6, "shortest_and_mean_A": [2.62, 2.97]}, {"pair": "Sc–Mo", "per_nm2": 10.6, "shortest_and_mean_A": [2.83, 3.47]}], "the_film_is_reconstructed_here": "Its last bilayer has flipped over, with N outside its cations.", "this_face_has_reacted": "The electrode took 2 of the film's N in each cell, against 9 of its cations in a plane.", "Bader_charge_of_the_electrode's_nearer_half_e_per_nm2": 2.09, "outermost_non-metals'_mean_Bader_charges_e": {"N": -1.58}, "search": "PET-MAD relaxed 192 structures, and DFT tried 4. In J/m² over the chosen one they had 0.00, 0.14, 0.11, 0.04 in r²SCAN+rVV10, roughly, and 0.00, 0.03, 0.03, 0.04 on PET-MAD."}}, "r²SCAN+rVV10_structure": {"formula": "Sc24N72Ga48Mo60", "cell_A": [[5.725, 0.0, 0.0], [-2.862, 14.874, 0.0], [-0.14, 1.924, 32.023]], "only_these_atoms_are_printed": "those from 0.7 Å inside the outermost cations' planes to 3.7 Å outside", "atoms_x_y_z_A": "Mo 4.82 0.48 -2.68; Mo -0.22 10.70 -2.65; Mo 2.22 7.49 -2.62; Mo 0.23 2.74 -2.61; Mo 1.04 12.81 -2.59; Mo -0.90 7.79 -2.58; Mo 1.25 5.21 -2.57; N 0.88 9.01 -2.53; Mo 4.25 5.27 -2.49; Mo 2.01 0.26 -2.41; Mo 2.62 10.17 -2.41; Mo 3.01 2.77 -2.39; Mo -1.96 12.86 -2.31; N -1.64 11.02 -1.20; N 1.46 3.63 -1.11; N 4.71 1.89 -0.92; N 2.10 13.15 -0.73; N 1.77 6.64 -0.64; N -1.04 8.10 -0.47; N 4.66 5.03 -0.34; Ga 0.04 13.53 -0.25; Ga 2.89 1.33 -0.14; Sc 0.01 0.08 -0.10; N 1.89 9.81 -0.05; Ga -0.14 3.39 0.03; Sc -0.15 9.87 0.03; Sc 2.66 4.90 0.07; Ga -0.03 6.61 0.12; Ga 2.85 8.14 0.12; Ga 2.71 11.53 0.12; N 2.73 4.89 17.42; N 0.09 6.73 17.44; N 2.93 8.10 17.48; N 5.59 0.04 17.49; N 0.07 13.03 17.52; N -0.14 9.89 17.56; N 2.89 11.66 17.58; Sc -0.90 14.85 17.65; Sc -0.91 4.92 17.74; Ga 2.47 3.05 18.12; Sc 1.89 9.84 18.12; Ga -0.36 1.93 18.15; Ga 1.92 6.55 18.18; Ga -0.96 8.21 18.22; Ga -0.99 11.53 18.29; Ga 1.89 13.24 18.29; N 2.33 0.53 19.58; N 4.35 5.70 19.62; Mo 1.81 2.27 20.59; Mo -0.88 9.67 20.65; Mo 2.92 12.14 20.68; Mo 2.82 4.71 20.69; Mo 4.89 2.38 20.69; Mo 0.93 14.68 20.71; Mo 3.79 7.29 20.71; Mo 1.08 7.33 20.72; Mo -0.01 4.77 20.77; Mo -2.01 14.59 20.77; Mo 0.08 12.18 20.79; Mo 1.96 9.69 20.94"}}, "notes_on_the_results": {"doubts": ["In this stack, the bottom face reacted in the search and isn't abrupt, as the electrode took 3 of the film's N in each cell, against 9 of its cations in a plane.", "In this stack, the top face reacted in the search and isn't abrupt, as the electrode took 2 of the film's N in each cell, against 9 of its cations in a plane."]}, "run_times": ["r²SCAN+rVV10 relaxation of the film's bulk crystal in VASP (12 atoms): 2,626 s on 32 vCPUs (AMD EPYC).", "r²SCAN+rVV10, PBEsol, LDA, RPBE, TASK band edges of the film's bulk crystal in VASP (12 atoms): 239 s on 32 vCPUs (AMD EPYC).", "HSE06 band edges of the film's bulk crystal in VASP (12 atoms): 3,749 s on 32 vCPUs (AMD EPYC).", "r²SCAN+rVV10 Berry phases and PBEsol optical permittivity of the film's bulk crystal in VASP (12 atoms): 886 s on 32 vCPUs (AMD EPYC).", "r²SCAN+rVV10 relaxation of an electrode's bulk crystal in VASP (2 atoms): 164 s on 16 vCPUs (AMD EPYC).", "search for an interface's structure with the learned potential PET-MAD, 2 runs (132 atoms): 423 to 720 s each on 32 vCPUs (AMD EPYC, Intel Xeon).", "first relaxation of a capacitor with the learned potential PET-MAD, 8 runs (168 to 204 atoms): 15 to 19 s each on 8 vCPUs (AMD EPYC, Intel Xeon).", "r²SCAN+rVV10 relaxation of a capacitor in VASP, with steps from PET-MAD, 8 runs (168 to 204 atoms): 2,681 to 6,583 s each on 32 vCPUs (AMD EPYC, Intel Xeon).", "r²SCAN+rVV10 single point of a capacitor in VASP, with Bader charges by critic2 (204 atoms): 2,426 s on 32 vCPUs (Intel Xeon).", "PBEsol, LDA, RPBE single points of a capacitor in VASP (204 atoms): 3,795 s on 32 vCPUs (AMD EPYC).", "PBEsol single point of a capacitor in VASP (204 atoms): 3,097 s on 32 vCPUs (Intel Xeon).", "r²SCAN+rVV10 single point of a capacitor with spin in VASP (204 atoms): 4,362 s on 32 vCPUs (AMD EPYC).", "r²SCAN+rVV10 band edges and Berry phase of a crystal that repeats the film's middle in VASP (12 atoms): 94 s on 32 vCPUs (AMD EPYC)."]}